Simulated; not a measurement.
{"formula": "GdCo3B2", "space_group": "P6/mmm", "property": "Raman spectrum", "method": {"name": "harmonic modes at Γ, from force constants by displacements in r²SCAN", "program": "The DFT code, with our own scripts for the modes and their symmetries", "known_error": "In our tests on 8 metals, half of 23 measured Raman lines were met within 2.1%, but three were 13 to 15% off."}, "notes": ["Only a few kinds of bond are examined in naming a mode's motion, so it may also stretch others.", "The lines' areas aren't calculated.", "The magnetic order has less symmetry than the atoms, and the modes are averaged over its domains, so any splitting that it causes is left out.", "Scattering by magnons is left out.", "The k-points can move a metal's low modes far: in our tests a denser mesh raised one by half in one metal, and made a large imaginary one real in another.", "The remaining notes are on the crystal's structure and ground state.", "r²SCAN puts the magnetic metals Cr, Fe and Co too low in energy beside many of their compounds, so one that has been made can seem unstable, most of all where that element is among its competing phases.", "A non-collinear magnetic order, of which none was calculated, may be lower.", "r²SCAN can give a metal moments that are too large, or that the real one lacks, and can choose the wrong order."], "caution": "Some of these results are doubtful; see the notes after them.", "structure": {"cell": {"a": 5.062, "c": 2.936}, "sites": [["Gd", "1a", 0, 0, 0], ["Co", "3g", 0.5, 0, 0.5], ["B", "2c", "1/3", "2/3", 0]], "relaxed_in": "r²SCAN", "starting_structure": "a measured one from the Crystallography Open Database"}, "values": {"lines_allowed_by_symmetry": 1, "strongest_line_cm-1": 556, "strongest_line_percent_of_area": null, "strongest_line_efficiency_1e-9_per_cm_per_sr": null, "total_efficiency_1e-9_per_cm_per_sr": null, "lines": [{"frequency_cm-1": 556, "symmetry": "E2g", "kinetic_energy_and_motion": "B 100%; stretches Co–B"}], "optical_modes_by_where_symmetry_allows_them": {"Raman": "E2g", "infrared": "2A2u + 3E1u", "neither Raman nor infrared": "B1g + B1u + B2u + E2u"}}, "ground_state": {"method": "r²SCAN", "program": "dft", "energy_above_hull_meV_per_atom": 36, "magnetic_order": "antiferromagnetic", "kind_of_order_is_decided_in_this_method": false}, "notes_on_the_results": {"notes": ["In r²SCAN the crystal has no gap, so any laser would be in resonance.", "A separate calculation of its harmonic spectrum, by frozen waves, found no imaginary mode at its own wavevectors.", "The remaining notes are on the crystal's structure and ground state.", "The magnetic order is undecided, since the lowest states are too close to rank with confidence."]}, "run_times": {"this_property": ["r²SCAN finite-difference Γ-point phonons with their ground state (12 atoms, 672 k-points, spin-polarised): 44 min on 16 vCPUs (Intel Xeon)."]}}